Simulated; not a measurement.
{"series": "Metals through monolayer 1H-WSe₂ with two neighbouring Se vacancies in the upper face", "what_changes": "the metal", "about": "These values are gathered from the members' own records, and the series may have further members that aren't given here. A pair of members is compared in the methods that have both. The methods disagree on it if two put it in opposite orders, each by more than any stated margin, and it's otherwise too close to tell if one is within that margin. Signs are counted likewise. A percentage is null where the mean size is within the margin. Agreement between methods doesn't show that they're right.", "quantities": [{"quantity": "the barrier for one neutral atom to pass through, from where it lands on the upper face (0 where it falls into the opening; a low one can hide a deep trap, as it leaves out the energy to get away), in eV"}, {"quantity": "the atom's binding energy in the deepest minimum that was found at the opening with the sheet's atoms in their places, from the free atom (positive where it binds), in eV", "methods_and_checks": ["Plane-wave PAW DFT in our DFT code, on a neutral, free-standing sheet. r²SCAN+rVV10 (in TaS₂ and NbS₂, rev-vdW-DF2) relaxed the minima and paths, which the learned potential PET-MAD-S 1.6 proposed, and the other functionals are single points at its structures. The barriers are unchecked, as we found no measured one for a metal's passage through a known opening. Against related measurements, mostly on supported sheets or bulk crystals, r²SCAN+rVV10 missed two of our marks. Taking a top under the free atom's energy plus 0.3 eV as passable, it gave 4 of 5 reported outcomes (3 of them inferred with DFT's help), but not the only one that was blocked, Au at bilayer silica. For K on graphene it gave a binding 46% (0.46 eV) stronger, and a height just over 7% lower, than those on graphite, against marks of 25% and 7%. It met our marks on 6 bond lengths in graphene's holes (1.2% off on average; 4 are EXAFS fits of N-doped carbon powders) and on adatoms' sites and magnetism (5 of 6 right, but not Co's site). The search can miss a lower path or minimum. A second one, with other random starts and twice the effort, moved 5 of 58 random cases' barriers by over 0.1 eV: one down by 0.4 eV (53%), and four up by 8 to 14%. Another learned potential led DFT to a barrier over 0.1 eV lower in 2 of 27 (by 4 to 5%), and to such a deeper minimum in 1 of 28 (by 7% of its binding). Cells about twice as large moved 10 barriers by 0.05 eV on average (1.5% of their mean, but 45% of the smallest), and their binding energies by up to 7%, though the cases that depend most on the k-mesh weren't among them. In 4 cases VASP, on the same structures, differed by up to 0.02 eV in the barrier (at most 8%) and up to 0.13 eV in the binding energy (29% of that one)."], "agreement": {"margin": 0.1, "all methods": {"on_each_pair's_order": {"agree": 534, "disagree": 49, "too_close_to_tell": 47}}, "HSE06+rVV10 against r²SCAN+rVV10": {"on_each_pair's_order": {"agree": 562, "disagree": 23, "too_close_to_tell": 45}, "mean_difference": -0.0372, "mean_absolute_difference_as_percent_of_the_mean_size": 6.2}, "rev-vdW-DF2 against r²SCAN+rVV10": {"on_each_pair's_order": {"agree": 575, "disagree": 14, "too_close_to_tell": 41}, "mean_difference": -0.0886, "mean_absolute_difference_as_percent_of_the_mean_size": 7.6}, "RPBE against r²SCAN+rVV10": {"on_each_pair's_order": {"agree": 570, "disagree": 16, "too_close_to_tell": 44}, "mean_difference": -0.88, "mean_absolute_difference_as_percent_of_the_mean_size": 23.3}}}]}